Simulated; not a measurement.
{"formula": "Ti2Ni", "space_group": "I4/mcm", "property": "optical response and colour of a metal", "method": {"name": "r²SCAN", "program": "dft", "known_error": "In our tests on 21 metals, its reflectance near 633 nm missed the measured one by 4 percentage points in the median, but by 19 to 28 in copper, TiN and AuAl₂, and in an earlier test by 38 in VN."}, "notes": ["The spectrum is that of independent particles, without local fields or spin–orbit coupling. The free electrons' damping isn't calculated, but taken as 0.1 eV. The transitions between bands are smeared by 0.1 eV, and their lifetimes, which would smooth peaks and dips, are left out.", "A reflectance is a flat surface's at normal incidence, and the colour is that of its mirror reflection in daylight. They and ε are means over polarisations. The film is free-standing and has that mean ε, and the sunlight is AM1.5G. The sphere is far smaller than the wavelength, and a value for a range is a mean over photon energy. The dip is the lowest clear local minimum from 390 to 750 nm, and its place is only rough.", "These are the figures of the magnetic order that is given, and can change much with that order. The plasma energy and colour can be far off if the moments are false.", "The lowest plasmon is taken as the first energy at which ε₁ rises through zero with an ε₂ under 2, or under 5 if that zero is sharp. The strongest peak of energy loss can lie far higher. Over 8 eV ε₁ often grazes zero, so the plasmon can be many eV wide, and another zero could have counted. Its energy hasn't been tested against measurement.", "The remaining notes are on the crystal's structure and ground state.", "r²SCAN can give a metal moments that are too large, or that the real one lacks, and can choose the wrong order."], "values": {"unscreened_plasma_energy_of_free_electrons_eV": 2.24, "least_unscreened_plasma_energy_over_polarisations_eV": 2.06, "polarisation_of_plasmon_and_onset": "along c", "lowest_plasmon_eV": 16.42, "interband_onset_eV": null, "reflectance_percent": {"450 nm": 51, "550 nm": 54, "633 nm": 56, "650 nm": 56}, "permittivity_at_633_nm": {"ε1": -0.9, "ε2": 21}, "dip_in_reflectance": {"wavelength_nm": 420, "reflectance_percent": 48}, "interband_ε2": {"0.5 eV": 71, "0.75 eV": 69, "1 eV": 55, "1.25 eV": 37, "1.5 eV": 30, "2 eV": 21, "3 eV": 16, "5 eV": 7.1}, "plasmonic_quality_−ε1/ε2_at_633_nm": 0.04, "colour_CIELAB": {"L*": 78, "a*": -2, "b*": 3, "C*": 3}, "sunlight_absorbed_by_an_opaque_piece_percent": 40, "daylight_through_a_10_nm_film_percent": 21, "width_of_hyperbolic_range_eV": 0.0, "absorption_of_a_small_sphere_in_water_um2_per_um3": {"400 to 700 nm": 14, "700 to 1350 nm": 4.4}, "mean_interband_ε2_from_800_to_2500_nm": 52}, "structure": {"cell": {"a": 6.018, "c": 4.951}, "sites": [["Ti", "8h", 0.1621, 0.6621, 0], ["Ni", "4a", 0, 0, 0.25]], "relaxed_in": "r²SCAN", "starting_structure": "a calculated one from the Alexandria database"}, "ground_state": {"method": "r²SCAN", "program": "dft", "energy_above_hull_meV_per_atom": 10, "magnetic_order": "antiferromagnetic"}, "notes_on_the_results": {"notes": ["The free electrons' plasma energy is 2.24 eV (2.1 across c and 2.6 along c). The plasmon is given for light polarised along c, where the crystal conducts best. That polarisation's ε₁ first rises through zero at 0.25 eV, but with an ε₂ of 129 that is too damped to count as a plasmon. The lowest zero that is sharp, or has little loss, is the plasmon at 16.42 eV.", "For light polarised along c, the ε₂ of the transitions between bands is already over 1 at 0.3 eV, the lowest energy that is looked at, so no onset is given. A clear window, in which it stays under 1 just above the plasmon, is looked for only where the plasmon lies under 5 eV.", "At 633 nm, by axis, ε is −1.7 + 21i across c and 0.74 + 22i along c.", "The absorption of a small sphere of it in water has no strong, clear peak between 0.5 and 5 eV, but rises to 74 μm² per μm³ by 5 eV. The sphere's plasmon needs ε₁ near −3.5 and a small ε₂.", "From 2.26 eV to 2.87 eV, ε₁ is negative for one polarisation and positive for another, and that is the widest of several such stretches. But to count as hyperbolic it has to be larger in size than ε₂ in both, and no such range is 0.05 eV wide. Within that stretch it comes nearest at 2.40 eV, where ε is −2.2 + 20i across c and 2.4 + 22i along c.", "The remaining notes are on the crystal's structure and ground state.", "The crystal lies 10 meV per atom above another structure of this formula, a measured one (COD 1527848) in space group Fd-3m."]}, "run_times": {"this_property": ["r²SCAN single point with independent-particle optics (6 atoms, 10×10×10 k-mesh, 101 bands, k·p interpolation between the k-points, spin-polarised): 4.3 min on 4 vCPUs (Intel Xeon)."]}}